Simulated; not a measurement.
{"formula": "Ag2InGaSe4", "space_group": "I-4", "property": "point defect", "of": {"defect": "interstitial H"}, "method": {"name": "r²SCAN+rVV10 supercell at one k-point, searched from several starting structures in PBEsol, corrected for its size, and set against HSE06's band edges", "program": "VASP 6.6.1, with our DFT code for the band edges and the permittivity, and pydefect 0.10.1 for the correction", "known_error": "Hydrogen's levels were 0.07 eV from measured ones on average in eight semiconductors; formation energies were 0.5 eV off for Schottky and Frenkel pairs, nearly all in halides, and a like calculation of neutral oxygen vacancies was 0.8 eV off."}, "notes": ["Charges from +1 to −1 were calculated, in a supercell of 48 atoms whose images lie 11.1 Å apart. There, at one mean-value k-point, away from Γ, VASP relaxed nine defect structures with PBEsol, and then, with r²SCAN+rVV10, the best at each charge that the defect held. A relaxation stops, often at its first step in the second functional, once it is predicted to gain under 4 meV more in the first or 8 meV in the second, and that gain is counted. One that runs out of steps may have up to 50 meV left. The size correction (after Kumagai and Oba) uses a static permittivity of 10.7 to 11.0 by axis.", "H₂ is taken as no richer than at 1000 K and 1 bar, and all else is at 0 K.", "The remaining notes are on the crystal's structure and ground state.", "r²SCAN+rVV10 puts Cu's and Ag's filled d levels too high, so such a compound's gap is typically 0.6 to 1.1 eV too narrow, and can close."], "caution": "Some of these results are doubtful; see the notes after them.", "structure": {"cell": {"a": 6.048, "c": 11.377}, "sites": [["Ag", "2a", 0, 0, 0], ["Ag", "2c", 0, 0.5, 0.25], ["In", "2b", 0, 0, 0.5], ["Ga", "2d", 0, 0.5, 0.75], ["Se", "8g", 0.2316, 0.2643, 0.6312]], "relaxed_in": "r²SCAN+rVV10", "starting_structure": "a calculated one from the Materials Project"}, "values": {"host_band_gap_eV": 1.18, "stable_charges": [1, -1], "further_charges_may_be_stable": true, "transition_levels": [{"charges": "+1/-1", "above_valence_band_eV": 1.17, "below_conduction_band_eV": 0.01}], "formation_energy_with_fermi_level_at_valence_band_top_eV": {"+1": 0.77, "-1": 3.11}, "formation_energy_with_fermi_level_in_mid_gap_eV": 1.36, "growth_for_these_energies": {"favours_the_defect": "most", "chemical_potentials_from_elements_at_0_K_eV": {"H": -0.71}, "in_equilibrium_with": ["H₂ gas at 1000 K and 1 bar"]}}, "ground_state": {"method": "r²SCAN+rVV10", "program": "our DFT code", "energy_above_hull_meV_per_atom": 1, "magnetic_order": "none"}, "notes_on_the_results": {"notes": ["Aligned by the mean electrostatic potential, HSE06's valence-band top lies 0.35 eV below r²SCAN+rVV10's, and its conduction-band bottom 0.25 eV above r²SCAN+rVV10's, whose gap is 0.58 eV with the supercell's settings. Unless it is said below, a deep level stays put while those edges move, so its depth changes by that edge's shift.", "The level (+1/−1) takes more than one electron at once, but there the charge 0 lies 0.00 eV higher by a hydrogen-like estimate, so near that a negative U isn't shown.", "At a charge of +1, it has 1 Se at 1.53 Å. At a charge of −1, it has 1 In at 1.80 Å and 1 Ag at 2.02 Å.", "The level (+1/−1) lies inside r²SCAN's own conduction band, and would leave the gap if it moved with that edge to HSE06's. The level (+1/−1) lies so near the conduction-band bottom that the charge −1 may not be stable. Only its likeliest places were calculated, so a lower one may have been missed. Only the nearest neighbours are listed, so longer bonds may be left out."]}, "run_times": {"this_property": ["Our DFT code, r²SCAN single point, 2 runs (8 atoms): 7 s (4×4×4 k-mesh) and 19 s (200 k-points) on 4 vCPUs (AMD EPYC).", "Our DFT code, r²SCAN single point with band energies, 2 runs (8 atoms, 5×5×5 k-mesh): 12 s (bands at 3 k-points) and 23 s (bands at 97 k-points) on 4 vCPUs (AMD EPYC).", "Our DFT code, HSE06 single point (8 atoms, 75 k-points): 30 s on 16 vCPUs (AMD EPYC).", "Our DFT code, r²SCAN single point with band energies (8 atoms, 5×5×5 k-mesh, bands at 4 k-points): 10 s on 4 vCPUs (AMD EPYC).", "Our DFT code, r²SCAN DFPT Γ-point phonons, permittivity and Born charges with their ground state (8 atoms, 200 k-points, further k-points of its own for the field's response): 5.1 min on 4 vCPUs (Intel Xeon 6975P-C).", "pydefect, finite-size charge corrections, 9 runs: 1 to 4 s each on 4 vCPUs, summing to 21 s.", "Its runs, timed or not, include those on the perfect crystal, and any on an element, but not those behind its hull of competing phases."]}}